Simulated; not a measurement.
{"formula": "CaMgGe2O6", "space_group": "C2/c", "property": "point defect", "of": {"defect": "Al on Mg's site"}, "method": {"name": "r²SCAN supercell at one k-point, searched from several starting structures in PBEsol, corrected for its size, and set against HSE06's band edges", "program": "VASP 6.6.1, with our DFT code for the band edges and the permittivity, and pydefect 0.10.1 for the correction", "known_error": "Twenty donors' levels were 0.15 eV from measured ones on average, but the seven deeper than 0.1 eV were 0.4 off and the worst 1.4; formation energies were 0.5 eV off for Schottky and Frenkel pairs, nearly all in halides, and a like calculation of neutral oxygen vacancies was 0.8 eV off."}, "notes": ["Charges from +1 to −1 were calculated, in a supercell of 80 atoms whose images lie 10.1 Å apart. There, at one mean-value k-point, away from Γ, VASP relaxed nine defect structures with PBEsol, and then, with r²SCAN, the best at each charge that the defect held. A relaxation stops, often at its first step in the second functional, once it is predicted to gain under 4 meV more in the first or 8 meV in the second, and that gain is counted. One that runs out of steps may have up to 50 meV left. The size correction (after Kumagai and Oba) uses a static permittivity of 8.4 to 9.5 by axis.", "The remaining notes are on the crystal's structure and ground state.", "The gap in r²SCAN is typically 20 to 30% too narrow, by our tests."], "caution": "Some of these results are doubtful; see the notes after them.", "values": {"host_band_gap_eV": 5.17, "stable_charges": null, "transition_levels": [{"charges": "+1/0", "above_valence_band_eV": null, "below_conduction_band_eV": null}], "formation_energy_with_fermi_level_at_valence_band_top_eV": {"+1": -2.98, "0": null}, "formation_energy_with_fermi_level_in_mid_gap_eV": -0.4, "growth_for_these_energies": {"favours_the_defect": "most", "chemical_potentials_from_elements_at_0_K_eV": {"Al": -4.4, "Mg": -3.58}, "in_equilibrium_with": ["elemental Ge", "solid GeO₂ from the Materials Project", "solid MgGeO₃ from the Materials Project", "solid Ca₃Al₂Ge₃O₁₂ from the Materials Project"]}}, "structure": {"cell": {"a": 10.124, "b": 8.95, "c": 5.432, "beta": 105.28}, "sites": [["Ca", "4e", 0, 0.1949, 0.25], ["Mg", "4e", 0, 0.5886, 0.25], ["Ge", "8f", 0.2156, 0.0991, 0.7727], ["O", "8f", 0.1081, 0.4089, 0.1333], ["O", "8f", 0.1355, 0.2633, 0.6591], ["O", "8f", 0.1411, 0.0286, 0.0144]], "relaxed_in": "r²SCAN", "starting_structure": "a calculated one from the Materials Cloud three-dimensional crystals database, as copied in the data set Massive Atomic Diversity"}, "ground_state": {"method": "r²SCAN", "program": "our DFT code", "energy_above_hull_meV_per_atom": 0, "magnetic_order": "none"}, "notes_on_the_results": {"notes": ["Aligned by the mean electrostatic potential, HSE06's valence-band top lies 0.80 eV below r²SCAN's, and its conduction-band bottom 0.31 eV above r²SCAN's, whose gap is 4.07 eV with the supercell's settings. Unless it is said below, a deep level stays put while those edges move, so its depth changes by that edge's shift.", "The level (+1/0) isn't settled: at a charge of 0, the search for a trapped electron found only one that has at most a quarter of its orbital on any one atom, and whose depth this method can't give. Such a carrier can still be a small polaron that one atom shares with its neighbours. By r²SCAN or r²SCAN+rVV10, with the self-interaction taken out, most that we examined had over two thirds of their orbital on seven atoms. Whatever that state's energy, the charges +1 and −1 cross 4.61 eV above the valence-band top and 0.57 eV below the conduction-band bottom, so the donor level is at least that deep.", "At a charge of +1, it has 6 O at 1.90 to 1.99 Å, where Mg had 6 O at 2.06 to 2.13 Å. At a charge of −1, it has 6 O at 1.83 to 2.03 Å, where Mg had 6 O at 2.06 to 2.13 Å.", "At a charge of −1 the extra electrons spread widely from each of the search's usual starting structures that settled in PBEsol, whose conduction band lies too low. So four distorted starting structures were relaxed again at a k-point where that band lies 0.70 eV higher. The lowest structure that kept those electrons localised was relaxed in r²SCAN at the usual k-point, and kept them there too.", "These further numbers aren't settled. At a charge of 0 the search for a trapped electron found one that is bound by 0.56 eV, but only 20% of it lies on its leading atom. The distortion that traps the electron costs 2.29 eV, so that its light would peak at 2.32 eV.", "Whether a charge more negative than 0 is stable isn't known, since that turns on an energy that this method can't give.", "These numbers aren't settled, and are only for information. The charges that came out stable are +1 and −1. With the Fermi level at the valence-band top, the formation energy came out at 2.12 eV or less at a charge of 0 and 6.23 eV at −1. A bound isn't a run's energy, but that of the next charge with a weakly bound carrier added. Counted from the valence-band top, the runs put the level (+1/−1) at 4.61 eV.", "O₂ is taken as no richer than at 1000 K and 1 bar, and all else is at 0 K. With the Fermi level less than 2.98 eV above the valence-band top its energy is below zero, so it would form until it had pushed the Fermi level back.", "Only the nearest neighbours are listed, so longer bonds may be left out. HSE06 often makes so wide a gap too narrow, by a few tenths of an eV or, in the widest, by over 2 eV, so levels may lie further from one edge or both than is given, and one just inside the true gap may be missed. The edges' error also passes into the formation energies of charged states, and of those with a shallow or localised carrier."]}, "run_times": {"this_property": ["Our DFT code, r²SCAN single point (20 atoms, 48 k-points): 13 s on 4 vCPUs (AMD EPYC).", "Our DFT code, HSE06 single point with band energies (20 atoms, 30 k-points, bands at 1 k-point): 58 s on 16 vCPUs (AMD EPYC).", "Our DFT code, r²SCAN single point with band energies (20 atoms, 90 k-points, bands at 4 k-points): 18 s on 4 vCPUs (AMD EPYC).", "Our DFT code, r²SCAN DFPT Γ-point phonons, permittivity and Born charges with their ground state (20 atoms, 48 k-points, further k-points of its own for the field's response): 53 s on 16 vCPUs (Intel Xeon).", "pydefect, finite-size charge corrections, 16 runs: 2 to 3 s each on 4 vCPUs (AMD EPYC), summing to 38 s.", "Its runs, timed or not, include those on the perfect crystal, and any on an element, but not those behind its hull of competing phases."]}}